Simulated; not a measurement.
{"formula": "ErCmS3", "space_group": "Cmcm", "property": "band gap", "method": {"name": "HSE06, without phonons or spin–orbit coupling, but for the values that name the coupling", "program": "our DFT code", "known_error": "We have no test on such magnets, and in our tests on four magnetic dioxides of actinides HSE06 missed the measured gap by 0.3 eV on average."}, "notes": ["Whether the gap is direct is judged in the zone of the magnetic cell, which is twice as large as the crystal's primitive cell and folds its bands.", "Real 4f levels can lie within the gap, and absorb light below it.", "That is with the moments along c, and is only an estimate, since a magnet's band edges may be other states in the two methods.", "The remaining notes are on the crystal's structure and ground state.", "Nearly all the compounds of Cm from which the hull is built are copies of like elements' compounds, so a missing competing phase is likelier than usual.", "Er is calculated as trivalent, with its 4f electrons held in the core, so their moment and levels are left out. Its PAW file is pslibrary's, regenerated with an added f projector that was set by agreement with VASP.", "The ground state's values with spin–orbit coupling are our DFT code's without it, plus the changes that VASP finds in r²SCAN, since our DFT code can't add it with our PAW files that hold 4f electrons in the core.", "r²SCAN can choose the wrong magnetic order, or give one to a crystal that really has none."], "values": {"band_gap_eV": 1.61, "gap_type": "indirect", "least_direct_gap_eV": 2.05, "band_gap_with_spin_orbit_eV": 1.58}, "structure": {"cell": {"a": 3.848, "b": 12.576, "c": 9.51}, "sites": [["Er", "4a", 0, 0, 0], ["Cm", "4c", 0, 0.2517, 0.25], ["S", "4c", 0, 0.9085, 0.25], ["S", "8f", 0, 0.3568, 0.5666]], "relaxed_in": "r²SCAN", "starting_structure": "a guess, made by putting other elements into another crystal's structure, with its cell estimated from like compounds, by learned potentials and a fit to DFT's volumes"}, "ground_state": {"method": "r²SCAN", "program": "our DFT code", "energy_above_hull_meV_per_atom": 5, "band_gap_eV": 1.15, "band_gap_with_spin_orbit_eV": 1.12, "magnetic_order_without_4f_moments": "antiferromagnetic"}, "notes_on_the_results": {"notes": ["The gap with spin–orbit coupling is HSE06's, less the 0.03 eV that the coupling takes from the gap in VASP's r²SCAN on this structure."]}, "run_times": {"this_property": ["Our DFT code, HSE06 single point with band energies (20 atoms, 20 k-points, bands at 4 k-points, spin-polarised): 16 min on 16 vCPUs (Intel Xeon).", "Our DFT code, PBEsol+U single point (20 atoms, 6 k-points, spin-polarised): 17 s on 4 vCPUs (Intel Xeon).", "Our DFT code, HSE06 single point (20 atoms, 20 k-points, spin-polarised): 7.5 min on 16 vCPUs (Intel Xeon).", "Together these used 6.3 vCPU-hours."]}}